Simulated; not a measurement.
{"formula": "LiGaTe2", "space_group": "I-42d", "property": "an insulator's quasiparticle gap, as photoemission measures it", "method": {"name": "a repeat of G₀W₀, starting from the crystal as relaxed in r²SCAN+rVV10", "program": "VASP 6.6.1", "settings": {"start": "r²SCAN"}, "as_run": ["G₀W₀ was repeated only on a coarser k-mesh and with the smaller bases, with no estimate of the repeat's own error. The corrections for finer meshes and for the largest basis are our DFT code's in both results, and are unchecked."], "by_quantity": ["band gap, least direct gap: G₀W₀ from r²SCAN"], "the_first_calculation_in_general": "One step of many-body perturbation theory corrects a starting functional's band edges for screened exchange and correlation. Excitons, phonons and spin–orbit coupling, which usually lower absorption edges, are left out. Started from r²SCAN it averaged 0.1 eV above 24 simple solids' measured gaps, and started from HSE06 0.3, scattering by 0.2. From r²SCAN, shallow filled d levels left gaps too narrow, by 1.4 eV in CuCl and 0.5 in ZnO, probably partly because our basis is incomplete. Our DFT code calculates the quasiparticle levels. Our own scripts extrapolate them in plane waves and k-points, interpolate the corrections onto the crystal's denser bands, and for heavy atoms may estimate spin–orbit coupling from its effect in r²SCAN."}, "notes": ["VASP repeated G₀W₀ from r²SCAN on the ground state's structure, with its own PAW files, on 4 k-points. VASP also repeated the runs that extrapolate the basis, up to a cutoff of 165 eV in the screening, on a coarse mesh. The corrections for finer meshes and higher cutoffs are our DFT code's."], "caution": "Some of these results are doubtful; see the notes after them.", "values": {"band_gap_by_G₀W₀_from_r²SCAN_in_eV": 2.95, "least_direct_gap_by_G₀W₀_from_r²SCAN_in_eV": 3.04, "excess_of_the_least_direct_gap_over_the_band_gap_by_G₀W₀_from_r²SCAN_in_eV": 0.09}, "structure": {"cell": {"a": 6.335, "c": 11.754}, "sites": [["Li", "4a", 0, 0, 0], ["Ga", "4b", 0, 0, 0.5], ["Te", "8d", 0.2654, 0.25, 0.125]], "relaxed_in": "r²SCAN+rVV10", "starting_structure": "a calculated one from the Materials Project"}, "notes_on_the_results": {"notes": ["Band gap by G₀W₀: 2.95 eV with VASP's runs in place of those of our DFT code, against 2.96 from our DFT code alone. The least direct gap is 3.04 eV, against 3.05.", "G₀W₀ was repeated only on a coarser k-mesh and with the smaller bases, with no estimate of the repeat's own error. The corrections for finer meshes and for the largest basis are our DFT code's in both results, and are unchecked."]}, "run_times": {"this_calculation": ["VASP, G₀W₀@r²SCAN quasiparticle energies with their ground state, 3 runs (8 atoms, 4 k-points): from 4.8 min (640 bands, 105 eV screening cutoff) to 11 min (1,200 bands, 165 eV screening cutoff) on 16 vCPUs (AMD EPYC), summing to 23 min."]}}